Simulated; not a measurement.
{"material": "amorphous Hf₇₈Y₁₅Zr₇ oxide", "nominal_atomic_percent": {"Hf": 26.67, "O": 65.81, "Y": 5.13, "Zr": 2.39}, "how_its_cells_were_made": "The learned potential PET-MAD-S 1.6 cooled 6 melts of about 101 atoms (starting temperature 4300 to 4500 K) at 96 to 300 K/ps, with its pressure corrected to DFT's, to 45% of their starting temperature, and then to 300 K in a few ps. VASP, in r²SCAN+rVV10 without spin, then relaxed each glass's atoms and volume at 0 K. Springs kept the hot anions from pairing. So fast a quench leaves more disorder than a real glass has, and the composition may really crystallise or unmix.", "cell": "Number 4 of 6. One cell's values scatter about the glass's.", "atoms_in_the_cell": {"Hf": 27, "O": 66, "Y": 4, "Zr": 3}, "structure": {"method": "A learned potential's quench, last relaxed in r²SCAN+rVV10 by our DFT code.", "cubic_cell_side_angstrom": 10.869, "positions_angstrom": {"Hf": [[4.83, 4.25, 0.67], [7.86, 6.28, 7.32], [6.17, 9.13, 7.67], [4.32, 6.49, 6.13], [5.7, 7.22, 3.29], [10.43, 1.09, 10.63], [7.61, 3.91, 9.78], [9.16, 5.32, 3.68], [1.56, 9.46, 9.87], [8.57, 8.44, 4.66], [4.04, 6.57, 9.37], [2.75, 9.76, 3.15], [7.58, 10.1, 1.83], [0.94, 8.11, 5.03], [7.98, 3.21, 5.98], [4.78, 3.66, 7.8], [4.06, 1.5, 2.21], [5.87, 1.18, 9.93], [0.79, 6.65, 8.2], [1.29, 3.11, 2.33], [2.71, 1.68, 9.67], [6.9, 7.03, 0.11], [6.27, 0.36, 4.59], [10.5, 3.59, 8.29], [10.24, 5.47, 0.5], [4.67, 9.39, 0.77], [10.29, 8.5, 1.54]], "O": [[3.5, 2.1, 7.57], [2.27, 0.81, 2.78], [3.91, 7.98, 2.41], [10.07, 0.34, 8.72], [6.33, 8.42, 1.65], [4.73, 7.91, 4.91], [9.75, 2.34, 6.76], [5.86, 5.54, 7.16], [4.55, 1.46, 4.35], [2.65, 9.12, 0.7], [1.5, 0.57, 10.82], [0.17, 5.17, 9.47], [9.65, 6.94, 7.91], [9.37, 2.95, 10.09], [9.23, 9.47, 2.92], [6.9, 0.94, 2.72], [5.96, 5.84, 1.54], [10.63, 9.78, 10.83], [7.39, 7.97, 6.25], [6.58, 2.59, 8.53], [2.56, 10.71, 8.65], [5.92, 3.11, 6.01], [4.55, 7.82, 7.68], [5.22, 5.52, 4.3], [5.86, 5.19, 9.88], [10.13, 7.05, 4.8], [10.62, 2.14, 1.6], [8.94, 4.51, 1.79], [8.45, 4.32, 7.94], [6.44, 10.43, 0.13], [5.25, 10.72, 8.58], [4.21, 0.67, 0.23], [8.51, 8.35, 0.46], [5.43, 10.21, 6.09], [8.76, 0.54, 0.78], [5.16, 7.96, 10.34], [1.91, 6.95, 6.42], [4.62, 10.42, 2.59], [8.36, 5.22, 5.63], [10.1, 6.63, 2.24], [8.26, 3.34, 4.03], [8.4, 5.72, 10.39], [3.52, 5.7, 0.33], [4.43, 2.9, 9.81], [3.5, 4.53, 5.96], [1.07, 4.79, 1.37], [1.05, 8.68, 2.93], [0.42, 7.28, 0.19], [5.07, 3.3, 2.48], [0.1, 4.21, 3.9], [6.92, 9.46, 3.9], [10.11, 9.58, 5.66], [6.68, 2.79, 0.36], [2.34, 7.51, 9.34], [0.96, 2.47, 9.21], [7.97, 10.1, 7.8], [7.23, 7.69, 8.88], [1.92, 6.49, 3.98], [2.95, 2.86, 1.06], [2.33, 9.71, 5.11], [0.57, 4.77, 6.94], [7.74, 6.9, 3.6], [7.82, 1.03, 5.64], [0.43, 8.7, 8.35], [3.42, 5.07, 8.32], [2.6, 3.47, 3.89]], "Y": [[3.54, 0.1, 6.75], [2.16, 6.79, 1.68], [9.24, 8.86, 9.18], [8.36, 2.45, 1.98]], "Zr": [[1.56, 4.89, 5.14], [9.39, 0.27, 6.84], [4.62, 3.61, 4.48]]}}, "density": {"method": "The volume that VASP's r²SCAN+rVV10 gave after the learned potential's quench.", "known_error": "It was 4% from the measured density (root mean square) in 45 oxide glasses and dense films.", "g_per_cm3": 8.41}, "thermal_conductivity": {"method": "Calculated by the harmonic theory of Allen and Feldman, in r²SCAN+rVV10 without spin, by our plane-wave PAW DFT code. That relaxed the cell's atoms again at its volume, to 0.003 eV/Å, and found its force constants by perturbation theory, at 500 eV and Γ. They were interpolated to 4×4×4 wavevectors, with the long-ranged forces of the Born charges. A mode's diffusivity sums its couplings to the others by the heat flux, and we gave that sum's delta function a Gaussian's standard deviation of 1.1 meV, which is four spacings of the lower half of the modes. The modes have Bose–Einstein statistics, and the structure is frozen at every temperature. Anharmonicity, the long free paths of sound waves, any electrons' heat and a film's interfaces are left out.", "known_error": "It usually reads low, and it failed its check on films. For about 55 bulk oxide glasses at room temperature, it gave a median 0.8 of the measured value, and 0.65 to 1.1 for eight in ten. About a quarter of those were measured as diffusivities, which we multiplied by our own heat capacities. For 19 oxide and nitride films the median was 0.8 too, but that range was 0.5 to 1.6, and it predicted the changes between one laboratory's films no better than assuming none. In–Zn and In–Ga–Zn oxides read 0.45 to 0.75, and no oxide of Hf or Zr could be checked. Other temperatures are nearly unchecked, and the cold values can be much lower still, as Si₃N₄'s was at 100 K.", "cautions": ["Some of these results are doubtful; see the notes after them."], "at_300_k_w_per_m_k": 0.817, "along_x_y_and_z_at_300_k_w_per_m_k": [0.783, 0.839, 0.83], "by_temperature_w_per_m_k": {"100 K": 0.405, "150 K": 0.559, "200 K": 0.674, "250 K": 0.758, "300 K": 0.817, "400 K": 0.891, "500 K": 0.932, "600 K": 0.957}, "notes_on_the_results": {"cautions": ["In this cell, some interpolated modes away from Γ are imaginary, and are left out."]}}, "dielectric_response": {"method": "Perturbation theory in r²SCAN+rVV10 by our DFT code, on a shifted 2×2×2 mesh, with the ions' part from the harmonic modes at Γ. One soft mode can dominate that part in a cell.", "known_error": "These weren't themselves checked against measurements. In 356 oxide cells both constants were a median 2% above those of a method in VASP, whose static constant erred by about 25% against measured oxides. That one was 1.6 to 1.8 times too high for five of nine films with much La or Zr, and only 0.4 to 0.6 of the four highest measured constants, those of Nb₂O₅, SrTa₂O₆, LaLuO₃ and a bismuth borate.", "electronic_dielectric_constant": 4.27, "static_dielectric_constant": 19.8, "mean_born_charges_e": {"Hf": 5.0, "O": -2.5, "Y": 3.86, "Zr": 4.89}}, "notes_on_the_results": {"remarks": ["2 of the 6 melts showed Bragg peaks at first, and ended amorphous only when cooled again, faster."]}, "run_times": ["r²SCAN+rVV10 relaxation, perturbation theory with a field and Allen–Feldman sums in our DFT code (100 atoms): 648 s on 16 vCPUs (AMD EPYC)."]}